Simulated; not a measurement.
{"material": "amorphous SiO₂/largely crystalline HfO₂ with an oxide layer of 75% Ga and 25% Eu", "family": "dipole layers between amorphous silica and largely crystalline hafnia", "design": {"dopant": "Eu", "codopant": "Ga", "share": 75}, "added_cations_1e14_per_cm2": {"Eu": 1.81, "Ga": 5.44}, "method": "Learned potentials made this structure. NEP89 quenched the two films, and PET-MAD relaxed them, and then, with every mass set to 25 u, melted the middle of the stack at 5000 K, held it at 3200 K for 4.5 ps, cooled it to 1400 K in 9 ps and then to 100 K, and relaxed it. r²SCAN in VASP at 420 eV (PAW, Γ point, dipole correction) then relaxed it for up to 12 steps, towards 0.12 eV/Å. Atoms tagged 0 stayed where the potentials put them, and those tagged 2 moved as one body. A threshold shift is the vacuum step of a blank, which is the same stack with a layer of HfO₂, less this stack's. The learned potential is poor for open 4f shells, so it melted Y in place of Eu, and only the DFT relaxation tells the two apart. There Eu is trivalent, with its 4f electrons held in the core, so their levels are left out of the gap. Our DFT code has no PAW file of Eu, Gd or Yb with 4f in the core, so VASP calculated these cells. The undoped ones are our DFT code's.", "check_against_measurements": "This method missed its check: for six elements, differences between mean shifts were 0.32 V off, where 0.25 was allowed and predicting no change gives 0.44. That supports a large change's direction, and not its size. The other quantities are unchecked. No measured shift was compared for Eu. No measured shift was compared for Ga.", "limits": "There is no silicon channel, gate metal or fixed charge, and the layer was put at the interface by hand. The potentials have no explicit long-range electrostatics. PET-MAD's energies favour large dipoles more than r²SCAN's do, so it probably exaggerates differences between layers. The slab's free faces can set its gap. The melt's height is fixed by an assumed volume for each oxide, which the added thickness mostly repeats.", "note": "This is one small glass. Its step scatters from glass to glass by 0.6 to 1.2 V, depending on the layer, so only the mean of many is a prediction. A state's shares are of its weight inside VASP's PAW spheres, and another division would give other shares.", "zero_of_the_shifts": "The blank only adds HfO₂ to HfO₂, which should shift nothing, yet its vacuum step lies 0.26 ± 0.05 V from that of the stack with no layer, for an unknown cause. So the zero of these shifts is unsure by about that much, and those from the blank were mostly more negative than the measured ones. This layer's mean shift is negative from the blank and positive from the stack with no layer, so the calculation doesn't show which way it moves a threshold.", "threshold_shift_of_all_cells_V": {"mean": -0.096, "standard_error": 0.076, "cells": 128, "mean_from_the_stack_with_no_layer": 0.169}, "r2SCAN": {"vacuum_step_hafnia_less_silica_eV": -0.51, "slab_gap_eV": 3.367, "highest_filled_state_shares": {"O": 0.94, "Si": 0.0, "Hf": 0.06, "Ga": 0.0, "Eu": 0.0}, "lowest_empty_state_shares": {"O": 0.33, "Si": 0.01, "Hf": 0.38, "Ga": 0.21, "Eu": 0.08}, "threshold_shift_V": -1.079, "largest_force_left_eV_per_angstrom": 0.107, "dopants": {"Eu": {"effective_coordination_number": 5.05, "oxygen_bond_angstrom": 2.313, "share_of_its_oxygens_on_Si": 0.17, "share_of_its_oxygens_on_Hf": 0.83}, "Ga": {"effective_coordination_number": 3.81, "oxygen_bond_angstrom": 1.857, "share_of_its_oxygens_on_Si": 0.35, "share_of_its_oxygens_on_Hf": 0.7}}, "Si_O_Si_bridges": 40, "oxygens_on_one_Si": 16, "O_O_bonds": 0}, "structure_from_the_learned_potentials": {"cell_angstrom": [10.5, 10.5, 29.0], "elements": "O Si O O Si O O O O O O O Si Si O O Si Si O O Si O O O O O O Si Si O Si Si O Si Si Si O Si O O O Si Si O O O O O Si Si O O Si Si O O O O O O Si O O O O Si O O O O Si O O O O Hf O O Hf O O O O O O O Hf O O O O O O Hf O O O O Hf O O O Hf Hf O O Hf Hf O O O O O O O O Hf O Hf O Hf Hf O Hf O Hf O Hf O Hf Hf O Hf O O Hf O Hf Hf O O Hf O Hf Ga O O Ga O O Ga Eu O O O O O Ga O Ga Ga Eu O O", "tags": "11101010001001110000010010011111101100010101111100010010000101001011001012222211221111222121212211221211112221111112122212222121211121212221121111111111111111111111", "positions_angstrom": [[2.286, 5.397, 10.296], [1.983, 6.61, 11.305], [10.304, 1.523, 10.777], [10.174, 3.996, 5.36], [4.849, 2.498, 11.288], [6.128, 1.006, 5.837], [4.257, 3.767, 10.501], [4.032, 7.667, 8.461], [0.287, 7.834, 7.675], [8.171, 8.088, 8.025], [4.922, 9.438, 13.587], [9.475, 1.37, 5.751], [5.433, 10.312, 6.732], [2.963, 4.097, 9.603], [9.92, 8.645, 9.987], [4.336, 5.11, 14.776], [9.619, 8.668, 8.425], [2.504, 10.096, 6.993], [2.319, 4.42, 5.738], [2.261, 8.677, 6.191], [0.765, 8.012, 6.131], [7.024, 7.013, 10.138], [1.303, 0.606, 6.62], [10.314, 9.224, 5.52], [3.621, 7.429, 14.887], [5.412, 8.695, 6.414], [7.575, 3.194, 5.661], [3.065, 1.575, 13.512], [3.239, 6.124, 14.049], [3.745, 1.612, 12.069], [7.364, 6.704, 11.687], [8.751, 1.288, 11.21], [10.121, 4.095, 9.965], [4.936, 7.294, 7.157], [7.283, 3.721, 12.687], [0.523, 2.976, 10.72], [6.409, 2.52, 7.964], [6.594, 1.3, 9.025], [6.242, 6.45, 7.604], [1.896, 2.887, 9.841], [8.523, 5.543, 8.583], [0.961, 10.107, 14.27], [10.264, 0.127, 6.404], [8.002, 1.177, 9.77], [0.686, 3.416, 12.264], [3.319, 6.674, 12.448], [7.558, 5.114, 11.873], [6.13, 7.301, 12.581], [9.132, 2.937, 6.068], [0.816, 5.0, 5.992], [6.099, 10.469, 8.215], [2.132, 7.929, 10.398], [6.217, 2.586, 6.339], [9.75, 4.507, 8.457], [0.679, 6.596, 12.203], [9.269, 3.171, 7.672], [0.504, 5.069, 7.59], [4.152, 6.164, 6.28], [0.719, 6.55, 5.427], [4.341, 9.122, 10.626], [3.755, 4.588, 6.511], [2.762, 3.091, 14.058], [2.544, 9.824, 8.585], [3.454, 4.271, 8.074], [1.706, 0.717, 13.334], [7.463, 6.754, 8.597], [5.558, 1.519, 10.251], [8.285, 2.568, 12.108], [3.888, 0.28, 6.591], [4.923, 3.544, 6.012], [3.271, 8.671, 9.495], [9.679, 10.195, 7.867], [1.866, 0.152, 17.731], [2.771, 2.466, 21.62], [0.046, 2.458, 21.815], [4.175, 7.707, 22.11], [2.804, 0.709, 23.571], [8.055, 0.709, 23.572], [4.273, 3.161, 15.653], [4.006, 1.181, 14.81], [0.039, 5.954, 21.819], [8.049, 4.208, 23.586], [9.305, 4.283, 19.981], [1.521, 7.218, 18.841], [4.267, 0.994, 19.71], [9.353, 7.716, 19.869], [9.422, 4.204, 22.111], [2.799, 4.206, 23.581], [0.365, 0.703, 23.63], [7.131, 9.775, 18.522], [2.763, 5.952, 21.623], [0.259, 8.96, 13.306], [8.013, 5.952, 21.625], [1.219, 3.839, 17.685], [8.022, 2.468, 21.625], [0.046, 9.452, 21.812], [4.312, 7.525, 19.941], [10.132, 9.524, 17.801], [1.513, 2.457, 23.203], [8.052, 7.705, 23.576], [8.45, 7.18, 14.859], [5.611, 7.712, 23.64], [10.372, 6.925, 14.155], [10.496, 0.914, 17.052], [4.33, 4.206, 19.953], [9.271, 0.598, 19.996], [4.175, 4.208, 22.11], [6.764, 2.46, 23.208], [5.292, 9.457, 21.819], [3.137, 2.795, 17.296], [0.671, 2.778, 15.94], [5.908, 2.614, 16.378], [8.67, 1.634, 17.464], [6.775, 2.309, 19.007], [3.621, 8.383, 17.311], [0.361, 7.706, 23.635], [0.75, 3.761, 14.177], [5.615, 0.708, 23.633], [9.427, 7.703, 22.108], [5.608, 4.208, 23.639], [3.202, 5.919, 19.427], [4.181, 0.71, 22.107], [2.8, 7.705, 23.578], [6.759, 5.957, 23.211], [5.296, 2.461, 21.818], [6.806, 0.949, 17.048], [5.289, 5.96, 21.824], [1.491, 8.53, 17.31], [2.77, 9.456, 21.622], [10.354, 5.988, 19.399], [4.884, 6.571, 16.359], [7.32, 4.023, 14.247], [1.512, 9.453, 23.203], [7.126, 0.133, 15.369], [8.022, 9.456, 21.623], [8.761, 2.424, 19.425], [0.358, 4.204, 23.637], [9.432, 0.704, 22.105], [6.762, 9.457, 23.205], [9.748, 5.008, 14.607], [3.591, 5.503, 17.503], [1.508, 5.952, 23.207], [10.313, 5.225, 17.581], [4.205, 9.538, 15.496], [5.24, 2.652, 19.834], [8.614, 7.563, 12.318], [10.325, 0.273, 15.171], [7.911, 5.426, 15.246], [1.752, 5.544, 14.326], [4.775, 0.212, 17.23], [3.336, 1.119, 18.065], [5.085, 9.314, 19.078], [0.657, 7.542, 15.832], [2.146, 9.581, 15.264], [1.539, 4.73, 19.486], [5.794, 3.126, 12.429], [0.302, 2.388, 18.553], [8.844, 9.406, 19.247], [8.606, 10.416, 12.074], [4.643, 8.319, 12.189], [9.674, 8.955, 11.701], [7.177, 8.876, 14.196], [6.585, 5.636, 16.476], [5.822, 8.318, 15.906]]}, "structure_after_r2SCAN": {"cell_angstrom": [10.5, 10.5, 29.0], "elements": "O Si O O Si O O O O O O O Si Si O O Si Si O O Si O O O O O O Si Si O Si Si O Si Si Si O Si O O O Si Si O O O O O Si Si O O Si Si O O O O O O Si O O O O Si O O O O Si O O O O Hf O O Hf O O O O O O O Hf O O O O O O Hf O O O O Hf O O O Hf Hf O O Hf Hf O O O O O O O O Hf O Hf O Hf Hf O Hf O Hf O Hf O Hf Hf O Hf O O Hf O Hf Hf O O Hf O Hf Ga O O Ga O O Ga Eu O O O O O Ga O Ga Ga Eu O O", "tags": "11101010001001110000010010011111101100010101111100010010000101001011001012222211221111222121212211221211112221111112122212222121211121212221121111111111111111111111", "positions_angstrom": [[2.246, 5.391, 10.247], [1.979, 6.611, 11.253], [10.308, 1.494, 10.754], [10.174, 3.996, 5.36], [4.866, 2.538, 11.271], [6.128, 1.006, 5.837], [4.264, 3.814, 10.501], [4.032, 7.667, 8.461], [0.287, 7.834, 7.675], [8.171, 8.088, 8.025], [4.995, 9.52, 13.476], [9.475, 1.37, 5.751], [5.433, 10.312, 6.732], [2.961, 4.096, 9.593], [9.935, 8.619, 9.975], [4.428, 5.181, 14.651], [9.619, 8.668, 8.425], [2.504, 10.096, 6.993], [2.319, 4.42, 5.738], [2.261, 8.677, 6.191], [0.765, 8.012, 6.131], [6.988, 7.012, 10.12], [1.303, 0.606, 6.62], [10.314, 9.224, 5.52], [3.726, 7.509, 14.727], [5.412, 8.695, 6.414], [7.575, 3.194, 5.661], [3.067, 1.635, 13.403], [3.306, 6.174, 13.959], [3.739, 1.621, 11.962], [7.349, 6.673, 11.658], [8.752, 1.269, 11.182], [10.119, 4.065, 9.951], [4.936, 7.294, 7.157], [7.3, 3.718, 12.66], [0.538, 2.939, 10.672], [6.409, 2.52, 7.964], [6.594, 1.3, 9.025], [6.242, 6.45, 7.604], [1.911, 2.865, 9.793], [8.523, 5.543, 8.583], [0.995, 10.168, 14.177], [10.264, 0.127, 6.404], [8.014, 1.152, 9.739], [0.734, 3.41, 12.195], [3.338, 6.674, 12.35], [7.54, 5.078, 11.786], [6.125, 7.246, 12.574], [9.132, 2.937, 6.068], [0.816, 5.0, 5.992], [6.099, 10.469, 8.215], [2.125, 7.938, 10.365], [6.217, 2.586, 6.339], [9.75, 4.507, 8.457], [0.694, 6.596, 12.178], [9.269, 3.171, 7.672], [0.504, 5.069, 7.59], [4.152, 6.164, 6.28], [0.719, 6.55, 5.427], [4.351, 9.135, 10.605], [3.755, 4.588, 6.511], [2.826, 3.18, 13.898], [2.544, 9.824, 8.585], [3.454, 4.271, 8.074], [1.705, 0.789, 13.23], [7.463, 6.754, 8.597], [5.592, 1.563, 10.25], [8.268, 2.546, 12.066], [3.888, 0.28, 6.591], [4.923, 3.544, 6.012], [3.277, 8.68, 9.488], [9.679, 10.195, 7.867], [1.956, 0.296, 17.554], [2.85, 2.626, 21.385], [0.124, 2.618, 21.58], [4.254, 7.868, 21.875], [2.882, 0.869, 23.336], [8.134, 0.87, 23.336], [4.357, 3.238, 15.466], [4.025, 1.252, 14.687], [0.118, 6.115, 21.584], [8.128, 4.369, 23.35], [9.378, 4.438, 19.767], [1.585, 7.362, 18.697], [4.37, 1.155, 19.528], [9.421, 7.846, 19.657], [9.501, 4.365, 21.875], [2.878, 4.367, 23.345], [0.444, 0.863, 23.394], [7.268, 9.952, 18.288], [2.842, 6.112, 21.388], [0.292, 8.99, 13.247], [8.092, 6.112, 21.39], [1.327, 3.974, 17.529], [8.101, 2.628, 21.389], [0.125, 9.613, 21.576], [4.386, 7.642, 19.744], [10.239, 9.659, 17.639], [1.592, 2.617, 22.967], [8.131, 7.866, 23.34], [8.568, 7.25, 14.836], [5.69, 7.872, 23.405], [10.456, 6.972, 14.14], [10.583, 1.054, 16.918], [4.415, 4.388, 19.736], [9.363, 0.759, 19.776], [4.254, 4.369, 21.874], [6.843, 2.621, 22.972], [5.371, 9.617, 21.583], [3.237, 2.934, 17.12], [0.796, 2.851, 15.802], [5.978, 2.737, 16.212], [8.763, 1.794, 17.269], [6.872, 2.458, 18.803], [3.678, 8.516, 17.144], [0.44, 7.866, 23.4], [0.826, 3.832, 14.074], [5.694, 0.869, 23.397], [9.506, 7.864, 21.872], [5.687, 4.369, 23.404], [3.242, 6.08, 19.244], [4.26, 0.871, 21.871], [2.879, 7.866, 23.342], [6.838, 6.118, 22.975], [5.375, 2.622, 21.582], [6.914, 1.1, 16.867], [5.368, 6.12, 21.589], [1.579, 8.678, 17.191], [2.849, 9.616, 21.387], [10.412, 6.119, 19.18], [4.961, 6.678, 16.227], [7.41, 4.073, 14.202], [1.591, 9.613, 22.967], [7.187, 0.299, 15.187], [8.101, 9.616, 21.388], [8.851, 2.584, 19.222], [0.437, 4.364, 23.401], [9.511, 0.865, 21.87], [6.841, 9.618, 22.969], [9.824, 5.055, 14.508], [3.611, 5.65, 17.324], [1.587, 6.113, 22.971], [10.395, 5.324, 17.381], [4.278, 9.638, 15.372], [5.327, 2.83, 19.602], [8.605, 7.538, 12.252], [10.364, 0.353, 15.064], [8.015, 5.483, 15.204], [1.831, 5.595, 14.299], [4.878, 0.351, 17.048], [3.431, 1.256, 17.886], [5.216, 9.458, 18.92], [0.765, 7.626, 15.761], [2.215, 9.65, 15.124], [1.594, 4.876, 19.299], [5.787, 3.134, 12.456], [0.387, 2.537, 18.384], [8.938, 9.549, 19.067], [8.592, 10.394, 12.045], [4.676, 8.313, 12.16], [9.683, 8.935, 11.68], [7.292, 8.984, 14.069], [6.651, 5.747, 16.39], [5.886, 8.429, 15.801]]}, "run_times": ["melt and quench of 2 cells with the learned potential PET-MAD, 64 runs (164 atoms): 3,142 to 5,667 s each on 4 vCPUs (AMD EPYC).", "r²SCAN relaxation in VASP, 128 runs (164 atoms): 1,102 to 7,473 s each on 16 vCPUs (AMD EPYC, Intel Xeon).", "HSE06 single point in VASP, 4 runs (164 atoms): 1,458 to 1,995 s each on 16 vCPUs (AMD EPYC, Intel Xeon)."]}